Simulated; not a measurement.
{"formula": "Hf2Zr3Rh2", "space_group": "C2/m", "property": "electric field gradients and quadrupole couplings", "method": {"name": "r²SCAN", "program": "dft", "known_error": "In our tests on 74 crystals, 83 quadrupole couplings of various elements lay typically 10% from the measured ones, and within 25% four times in five, though small ones can be far off."}, "notes": ["The gradients are for atoms at rest. Vzz is the tensor's principal value of largest size. A coupling is the size of eQVzz/h, for the isotope's tabulated quadrupole moment Q (Stone, IAEA, INDC(NDS)-0833, 2021). A site's number counts its element's sites in the structure's order.", "Spin–orbit coupling is left out, which can move the gradients at and beside Hf. In our tests it moved some heavy elements' by next to nothing, and Bi's in Bi₂Se₃ by over half."], "caution": "Some of these results are doubtful; see the notes after them.", "structure": {"cell": {"a": 11.338, "b": 3.287, "c": 8.38, "beta": 113.61}, "sites": [["Hf", "4i", 0.3416, 0, 0.18], ["Zr", "2a", 0, 0, 0], ["Zr", "4i", 0.111, 0, 0.4459], ["Rh", "4i", 0.3316, 0, 0.7685]], "relaxed_in": "r²SCAN", "starting_structure": "a calculated one from the Alexandria database"}, "values": {"sites": {"Hf": {"Vzz_1e21_V_per_m2": -6.54, "asymmetry": 0.8, "Vzz_axis": "along b", "isotope": "177Hf", "quadrupole_coupling_size_MHz": 533, "highest_NQR_line_MHz": 106}, "Zr1": {"Vzz_1e21_V_per_m2": -6.87, "asymmetry": 0.98, "isotope": "91Zr", "quadrupole_coupling_size_MHz": 29.2, "highest_NQR_line_MHz": 7.77}, "Zr2": {"Vzz_1e21_V_per_m2": -5.45, "asymmetry": 0.03, "isotope": "91Zr", "quadrupole_coupling_size_MHz": 23.2, "highest_NQR_line_MHz": 6.96}, "Rh": {"Vzz_1e21_V_per_m2": 10.2, "asymmetry": 0.33}}}, "ground_state": {"method": "r²SCAN", "program": "dft", "energy_above_hull_meV_per_atom": 70, "magnetic_order": "none"}, "notes_on_the_results": {"notes": ["At Zr1, Zr2 and Rh, a coarser mesh of k-points may change the gradient by up to a quarter, or by 0.04 × 10²¹ V/m² where it is small.", "Where the asymmetry is near 1, Vzz's sign and axis say little."]}, "run_times": {"this_property": ["r²SCAN single point with electric field gradients, 2 runs (7 atoms): 23 s (1,458 k-points) and 44 s (2,904 k-points) on 16 vCPUs (AMD EPYC)."]}}